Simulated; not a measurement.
{"formula": "La4Au2O", "space_group": "Cmce", "property": "Mössbauer parameters", "of": {"nucleus": "197Au"}, "method": {"name": "r²SCAN", "program": "dft", "known_error": "Those of linear gold(I) were 11 to 38% too small, and those of square-planar gold(III) up to 1.9 mm/s off, most of all where the measured one is near zero."}, "notes": ["Spin–orbit coupling is left out, which can move the gradients at and beside Au. In our tests it moved some heavy elements' by next to nothing, and Bi's in Bi₂Se₃ by over half.", "The line was fitted to shifts from −1.47 to +2.45 mm/s, so one outside that range may be further off."], "values": {"sites": {"Au": {"isomer_shift_mm_per_s": null, "quadrupole_splitting_mm_per_s": 3.54, "Vzz_1e21_V_per_m2": 31.4, "asymmetry": 0.63, "Vzz_axis": "at 19° to its shortest bond (to La)"}}}, "structure": {"cell": {"a": 7.085, "b": 15.109, "c": 7.124}, "sites": [["La", "8e", 0.25, 0.0167, 0.25], ["La", "8f", 0, 0.1824, 0.9504], ["Au", "8f", 0, 0.1268, 0.5236], ["O", "4a", 0, 0, 0]], "relaxed_in": "r²SCAN", "starting_structure": "a calculated one from the Alexandria database"}, "ground_state": {"method": "r²SCAN", "program": "dft", "energy_above_hull_meV_per_atom": 38, "magnetic_order": "none"}, "notes_on_the_results": {"notes": ["The parameters are for atoms at rest. Velocities are for the γ ray of 77.3 keV. The splitting has the sign of eQVzz, for the ground level's tabulated quadrupole moment Q of +547 mb (Stone, IAEA, INDC(NDS)-0833, 2021).", "At Au the isomer shift comes out as +7.31 mm/s.", "By Löwdin's projections in the DFT code, Au's d orbitals hold 9.52 electrons, and dxy + dx²−y² − (dxz + dyz)/2 − dz² is +0.03, with z along the axis of Vzz. These counts move charge from anions to cations, so they compare only between sites with like neighbours, and to about 0.03 electron. A positive imbalance makes Vzz more positive, but uneven p orbitals, which aren't counted, often outweigh it.", "The isomer shift is against a source in Pt, from the density at the nucleus by a straight line that is fitted to the measured shifts of 12 sites. It misses those by nearly a fifth of their range, so the shift isn't given as a value."]}, "run_times": {"this_property": ["r²SCAN single point with electric field gradients (14 atoms, 640 k-points): 3.7 min on 4 vCPUs (Intel Xeon).", "r²SCAN single point with electric field gradients on a coarser k-mesh as a check (14 atoms, 300 k-points): 68 s on 4 vCPUs (Intel Xeon).", "r²SCAN single point (14 atoms, 300 k-points): 28 s on 16 vCPUs (AMD EPYC).", "Together these used 27 vCPU-minutes."]}}